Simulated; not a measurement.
{"material": "amorphous In₅₅Si₂₅Al₁₃Zn₇ oxide", "nominal_atomic_percent": {"Al": 5.02, "In": 21.24, "O": 61.39, "Si": 9.65, "Zn": 2.7}, "how_its_cells_were_made": "The learned potential PET-MAD-S 1.6 cooled 6 melts of about 99 atoms (starting temperature 3300 to 4200 K) at 81 to 220 K/ps, with its pressure corrected to DFT's, to 45% of their starting temperature, and then to 300 K in a few ps. VASP, in r²SCAN+rVV10 without spin, then relaxed each glass's atoms and volume at 0 K. Springs kept the hot anions from pairing. So fast a quench leaves more disorder than a real glass has, and the composition may really crystallise or unmix.", "cell": "Number 4 of 6. One cell's values scatter about the glass's.", "atoms_in_the_cell": {"Al": 5, "In": 21, "O": 60, "Si": 9, "Zn": 3}, "structure": {"method": "A learned potential's quench, last relaxed in r²SCAN+rVV10 by our DFT code.", "cubic_cell_side_angstrom": 10.861, "positions_angstrom": {"Al": [[4.6, 2.75, 10.42], [7.28, 1.24, 0.2], [0.34, 5.22, 1.97], [5.65, 6.11, 6.1], [9.0, 10.26, 8.0]], "In": [[1.23, 6.13, 9.87], [1.65, 2.79, 10.79], [8.59, 10.4, 2.79], [8.44, 5.91, 3.19], [6.58, 2.58, 3.53], [7.21, 8.45, 0.79], [9.65, 2.59, 2.64], [9.32, 6.72, 8.41], [2.46, 7.77, 1.26], [7.94, 8.62, 5.6], [1.95, 2.33, 4.13], [1.36, 10.65, 2.09], [1.3, 10.31, 6.75], [2.8, 4.38, 7.39], [10.08, 0.89, 5.04], [4.56, 9.01, 6.97], [3.16, 10.61, 9.6], [5.14, 7.17, 3.12], [10.76, 7.99, 4.05], [4.41, 1.41, 6.4], [9.34, 3.39, 10.22]], "O": [[8.2, 3.94, 3.3], [1.18, 10.53, 8.89], [3.3, 10.7, 7.34], [9.73, 6.11, 1.4], [1.01, 8.34, 5.85], [5.4, 2.74, 5.18], [2.11, 4.36, 9.26], [10.44, 0.63, 2.78], [6.97, 6.97, 2.27], [7.03, 5.12, 5.69], [5.5, 0.64, 3.1], [3.9, 6.14, 1.89], [10.21, 0.18, 6.98], [4.74, 9.21, 9.09], [9.52, 10.64, 9.63], [1.63, 5.79, 1.02], [5.24, 4.02, 2.67], [8.76, 8.55, 7.55], [3.24, 1.81, 9.76], [10.81, 2.94, 4.53], [9.47, 5.05, 6.79], [6.95, 9.39, 3.86], [2.89, 2.9, 6.02], [7.5, 10.52, 0.96], [9.0, 7.07, 4.78], [7.72, 2.0, 9.47], [8.24, 1.33, 3.92], [3.11, 7.37, 10.14], [7.38, 5.2, 8.27], [1.37, 0.49, 4.98], [4.39, 9.05, 3.47], [7.54, 0.23, 7.5], [0.12, 3.58, 1.29], [9.54, 9.69, 4.61], [5.55, 1.53, 0.39], [9.33, 8.58, 1.87], [6.12, 7.77, 6.37], [0.6, 7.15, 8.13], [2.7, 4.15, 3.27], [5.51, 4.1, 9.84], [8.67, 7.64, 10.37], [4.56, 6.05, 4.78], [3.04, 9.97, 0.77], [5.2, 8.29, 0.63], [5.24, 10.48, 5.56], [5.68, 6.76, 9.42], [5.53, 1.89, 8.06], [7.87, 2.87, 7.01], [1.35, 8.67, 2.76], [10.84, 2.17, 9.36], [0.08, 5.75, 3.63], [3.5, 3.61, 0.73], [0.76, 0.76, 0.33], [2.64, 1.37, 2.43], [3.11, 7.55, 7.21], [8.41, 2.37, 0.95], [10.06, 5.21, 9.64], [1.56, 5.63, 6.23], [4.86, 5.2, 7.48], [0.43, 7.91, 0.06]], "Si": [[5.81, 5.26, 8.84], [3.79, 4.5, 2.07], [1.6, 7.17, 6.83], [5.49, 10.13, 3.97], [9.85, 7.59, 0.67], [7.13, 1.73, 7.96], [0.07, 0.55, 9.74], [4.64, 7.87, 10.03], [7.96, 4.48, 6.84]], "Zn": [[4.27, 4.15, 4.6], [10.77, 4.79, 5.32], [4.25, 0.54, 1.62]]}}, "density": {"method": "The volume that VASP's r²SCAN+rVV10 gave after the learned potential's quench.", "known_error": "It was 4% from the measured density (root mean square) in 45 oxide glasses and dense films.", "g_per_cm3": 5.13}, "thermal_conductivity": {"method": "Calculated by the harmonic theory of Allen and Feldman, in r²SCAN+rVV10 without spin, by our plane-wave PAW DFT code. That relaxed the cell's atoms again at its volume, to 0.003 eV/Å, and found its force constants by perturbation theory, at 500 eV and Γ. They were interpolated to 4×4×4 wavevectors, with the long-ranged forces of the Born charges. A mode's diffusivity sums its couplings to the others by the heat flux, and we gave that sum's delta function a Gaussian's standard deviation of 1.2 meV, which is four spacings of the lower half of the modes. The modes have Bose–Einstein statistics, and the structure is frozen at every temperature. Anharmonicity, the long free paths of sound waves, any electrons' heat and a film's interfaces are left out.", "known_error": "It usually reads low, and it failed its check on films. For about 55 bulk oxide glasses at room temperature, it gave a median 0.8 of the measured value, and 0.65 to 1.1 for eight in ten. About a quarter of those were measured as diffusivities, which we multiplied by our own heat capacities. For 19 oxide and nitride films the median was 0.8 too, but that range was 0.5 to 1.6, and it predicted the changes between one laboratory's films no better than assuming none. In–Zn and In–Ga–Zn oxides read 0.45 to 0.75, and no oxide of Hf or Zr could be checked. Other temperatures are nearly unchecked, and the cold values can be much lower still, as Si₃N₄'s was at 100 K.", "at_300_k_w_per_m_k": 0.618, "along_x_y_and_z_at_300_k_w_per_m_k": [0.625, 0.652, 0.577], "by_temperature_w_per_m_k": {"100 K": 0.363, "150 K": 0.468, "200 K": 0.537, "250 K": 0.584, "300 K": 0.618, "400 K": 0.66, "500 K": 0.685, "600 K": 0.7}}, "dielectric_response": {"method": "Perturbation theory in r²SCAN+rVV10 by our DFT code, on a shifted 2×2×2 mesh, with the ions' part from the harmonic modes at Γ. One soft mode can dominate that part in a cell.", "known_error": "These weren't themselves checked against measurements. In 356 oxide cells both constants were a median 2% above those of a method in VASP, whose static constant erred by about 25% against measured oxides. That one was 1.6 to 1.8 times too high for five of nine films with much La or Zr, and only 0.4 to 0.6 of the four highest measured constants, those of Nb₂O₅, SrTa₂O₆, LaLuO₃ and a bismuth borate.", "electronic_dielectric_constant": 3.5, "static_dielectric_constant": 9.99, "mean_born_charges_e": {"Al": 2.74, "In": 3.17, "O": -1.93, "Si": 3.22, "Zn": 2.13}}, "notes_on_the_results": {"remarks": ["1 of the 6 melts showed Bragg peaks at first, and ended amorphous only when cooled again, faster."]}, "run_times": ["r²SCAN+rVV10 relaxation, perturbation theory with a field and Allen–Feldman sums in our DFT code (98 atoms): 539 s on 16 vCPUs (AMD EPYC)."]}